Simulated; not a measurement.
{"fragment": "Nb(N(CH3)2)4", "formula": "NbC8H24N4", "face": "NbSi₂(10-12)", "about": "Part of a network of reactions for the thermal atomic layer deposition of NbSi2 on itself. The slab was cut from the crystal at rev-vdW-DF2's lattice (a = 4.810, c = 6.607 Å), and is 7.6 Å thick, with its lowest 52% of atoms held and Si outermost. In rev-vdW-DF2 it had the lowest surface energy, by only 1 to 3%, of 24 endings of 6 low-index faces that aren't polar, each in its smallest cell, at chemical potentials midway between those of the film's equilibria with its two neighbouring solids. In rev-vdW-DF2's tests of this slab with Cl, CO and an adatom, a finer k-mesh than the energies' moved an energy of adsorption by up to 0.006 eV (0.5%), a wider cell (where the site was the same) by 0.01 eV (1.0%), and more held layers by 0.03 eV (2.5%), where the percentages are of those energies' mean size.", "method": "Plane-wave PAW DFT. rev-vdW-DF2 made the structures and vibrations, from starts that learned potentials proposed, and r²SCAN+rVV10, optB88-vdW and RPBE are single points on those structures. optB88-vdW is close kin to rev-vdW-DF2, so their agreement shows little, and RPBE has no dispersion, so it binds large fragments too weakly. A star marks what is adsorbed. Each fragment is alone in its cell on a clean face, where a film that grows is crowded and rough. Energies are electronic, with no zero-point energy unless they say so. The slab is Nb36Si80, with its lowest 60 atoms held, in a cell of 2.05 nm² by 25 Å, with a dipole correction. Its k-mesh is 2×2 shifted for structures and 2×2 shifted for energies, which are extrapolated from a Gaussian smearing of 0.2 eV. Each energy had a search for lower electronic states. rev-vdW-DF2's also tested for a magnet, and the other methods have spin only where it found one. Free molecules and solids were relaxed in rev-vdW-DF2 too, in cells and meshes of their own, and each method has one cutoff for them and the slab. Atoms count as bonded within 1.22 times the sum of their covalent radii plus 0.1 Å, and hollows of different stacking aren't told apart. Wavenumbers are with the slab held still, so by the reduced mass the stretch of a bond to one of its atoms is too low, by up to about half where that atom is much the lighter.", "search": "The learned potential PET-MAD relaxed 112 starts, which were made by docking it at random sites. It then tried 96 changes to the lowest. Another learned potential relaxed 144 more starts. DFT relaxed 4 of the proposed structures.", "known_errors": ["Against 9 binding energies of H, O and small molecules on Ru, Rh and Ir, derived from measurements, the mean absolute error was 0.33 eV (29% of the mean size) in rev-vdW-DF2, 0.49 (43%) in r²SCAN+rVV10, 0.33 (29%) in optB88-vdW and 0.29 (25%) in RPBE. In rev-vdW-DF2, all of them were too strong. RPBE's error is mostly that of NH₃ and two alkanes, which it binds too weakly or not at all. In rev-vdW-DF2, 7 differences between them of over 0.2 eV (0.61 on average) were 25% off, and 100% had the right sign. So rev-vdW-DF2 missed our pass mark (0.2 eV and 25%, with differences under 50% off and 85% right in sign). Trends between faces are barely tested. No measured case had a halogen, a precursor or a large ligand, or was on Mo or a compound.", "In all 26 whole reactions that were checked against tabulated enthalpies (of metal halides, carbonyls and RuO₄), all four methods put the way from the gaseous precursor to the film too far uphill, by a mean 1.6 to 1.9 eV a molecule (47% to 57% of the mean size). Their spread doesn't show this error, and how it's shared among the steps is unknown.", "A random 75 early fragments were searched again, about three times as hard and from another seed. In rev-vdW-DF2 that found a state over 0.1 eV lower (3% of a mean formation energy) in 6 of them, by at most 0.8 eV. The larger ones among them had had about 50 to 65 starts on PET-MAD, where later ones have 112."], "first_starts_that_became_something_else_on_PET-MAD": {"Nb(N(CH3)2)3* + N(CH3)2*": 22, "Nb(N(CH3)2)2* + 2 N(CH3)2*": 1}, "formation_energy_eV": {"reaction": "Nb(solid) + 8 CH4(g) + 4 NH3(g) → Nb(N(CH3)2)4* + 10 H2(g)", "rev-vdW-DF2": 5.03, "r²SCAN+rVV10": 5.67, "optB88-vdW": 4.61, "RPBE": 9.33, "range": "4.72 eV, 77% of their mean size (1.06 eV without RPBE)", "signs": "agree"}, "in_rev-vdW-DF2": {"bonded": "Nb to 1 Nb and 2 Si; N to 1 Si (×2)", "bonds_to_the_slab_Å": {"Nb1–Nb(s)": [2.88], "Nb1–Si(s)": [2.9, 2.95], "N24–Si(s)": [1.87], "N33–Si(s)": [1.89]}, "own_bonds_Å": {"Nb1–N6": 2.01, "C2–N6": 1.46, "N6–C7": 1.45, "Nb1–N15": 1.98, "C11–N15": 1.46, "N15–C16": 1.46, "Nb1–N24": 2.37, "C20–N24": 1.48, "N24–C25": 1.48, "Nb1–N33": 2.36, "C29–N33": 1.48, "N33–C34": 1.48}, "bader_charge_e": -0.53, "bader_charges_e": {"Nb1": 1.73, "C2": 0.32, "N6": -1.08, "C7": 0.33, "C11": 0.33, "N15": -1.09, "C16": 0.32, "C20": 0.31, "N24": -1.37, "C25": 0.29, "C29": 0.3, "N33": -1.36, "C34": 0.3}, "work_function_eV": {"clean": 4.98, "with_it": 3.65}, "d_band_centre_of_the_bonded_atoms_when_clean_eV": 0.64, "largest_move_of_a_slab_atom_Å": 0.34, "poses_and_their_eV_above_it_on_the_structures_mesh": [["Nb to 1 Nb and 2 Si; N to 1 Si (×2)", 0.0], ["Nb to 1 Nb and 2 Si; N to 1 Si (×2)", 0.08], ["Nb to 1 Nb and 3 Si; N to 1 Si (×2)", 0.33], ["Nb to 1 Nb and 2 Si; N to 1 Nb; N to 1 Si", 0.34]], "structure_Å": "Nb1 0.00 0.00 2.02; C2 1.60 0.61 4.37; H3 1.86 -0.22 5.06; H4 2.28 1.45 4.61; H5 0.58 0.95 4.60; N6 1.75 0.21 2.98; C7 3.16 0.03 2.69; H8 3.64 -0.64 3.43; H9 3.31 -0.40 1.69; H10 3.69 1.00 2.72; C11 -1.32 -0.79 4.58; H12 -2.01 -1.64 4.76; H13 -0.29 -1.17 4.70; H14 -1.51 -0.03 5.36; N15 -1.54 -0.24 3.24; C16 -2.96 0.03 3.06; H17 -3.33 0.68 3.87; H18 -3.15 0.52 2.10; H19 -3.54 -0.91 3.08; C20 1.74 -2.85 2.56; H21 1.73 -2.67 3.65; H22 1.80 -3.94 2.39; H23 2.64 -2.40 2.13; N24 0.52 -2.31 1.93; C25 -0.63 -3.15 2.35; H26 -1.56 -2.80 1.89; H27 -0.73 -3.12 3.45; H28 -0.46 -4.20 2.06; C29 0.95 3.15 2.62; H30 0.89 3.11 3.72; H31 0.86 4.20 2.31; H32 1.92 2.77 2.30; N33 -0.14 2.35 2.02; C34 -1.43 2.88 2.53; H35 -1.48 3.97 2.39; H36 -1.53 2.65 3.60; H37 -2.27 2.43 1.98; Nb(s) -0.87 -0.17 -0.73; Si(s) 0.60 -2.14 0.07; Si(s) -0.03 2.22 0.14"}, "run_times": ["a search for a fragment's poses with the learned potential PET-MAD (153 atoms): 2,002 s on 16 vCPUs (Intel Xeon).", "relaxations with a learned potential, and not DFT (153 atoms): 45 s on one shared H100.", "rev-vdW-DF2 relaxation of a slab, 5 runs (116 to 153 atoms): 73 to 828 s each on 16 vCPUs (AMD EPYC, Intel Xeon).", "rev-vdW-DF2 single point on a slab, with a search for lower electronic states, 3 runs (116 to 153 atoms): 48 to 744 s each on 16 vCPUs (AMD EPYC, Intel Xeon).", "r²SCAN+rVV10 single point on a slab, with a search for lower electronic states, 2 runs (116 to 153 atoms): 121 to 156 s each on 16 vCPUs (AMD EPYC).", "optB88-vdW single point on a slab, with a search for lower electronic states, 2 runs (116 to 153 atoms): 54 to 266 s each on 16 vCPUs (AMD EPYC, Intel Xeon).", "RPBE single point on a slab, with a search for lower electronic states, 2 runs (116 to 153 atoms): 42 to 57 s each on 16 vCPUs (AMD EPYC).", "rev-vdW-DF2 force constants of an adsorbate by finite differences in the DFT code, 7 runs (153 atoms): 817 to 2,987 s each on 16 vCPUs (AMD EPYC, Intel Xeon)."]}